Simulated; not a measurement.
{"formula": "Ba4Mn3ScO12", "space_group": "R-3m", "property": "lattice thermal conductivity", "of": {"temperature_K": 300}, "method": {"name": "the phonons' Boltzmann equation with three-phonon, four-phonon and isotope scattering but none by electrons or spins, and wave-like tunnelling between branches, on forces from r²SCAN+U", "program": "The DFT code, phono3py 4.13 and FourPhonon 1.3, with our own scripts for the force constants", "known_error": "In our test on six metals, against the lattice's part in published calculations that have the electrons' scattering, three came within 15% and three were about 2 to 4 times too high, and four carbides and nitrides that we checked for their high values were 4 to 9 times too high."}, "notes": ["The crystal is taken as perfectly ordered, and any mixing of its elements on one kind of site, as in a solid solution, would usually lower the conductivity, and greatly if their masses differ widely.", "The conductivity is a mean over directions, for the perfect lattice as it is at 0 K, whether or not that survives to this temperature.", "The force constants were fitted to the forces in 36 randomly displaced supercells, without the long-range forces of Born charges, which need a gap.", "The strongest bonds set the cubic forces' share, which says little of a loosely held atom.", "The carriers' medians are weighted by the heat that each mode carries, and that of the free path needn't be the product of the other two. These medians follow whichever modes still carry the heat, so more scattering can raise them.", "Branches are counted from the lowest at each wavevector.", "The phonons' mesh has 441 wavevectors, and a listed mode's share of the heat is that of all its equivalent wavevectors together. The modes nearest Γ also stand for the longer waves that the mesh misses, so their shares, and those of the lowest frequencies, depend on the mesh.", "Tunnelling between branches is in the conductivity, and is left out of the shares of the heat and of the medians.", "An element's sites are numbered in the order in which the structure lists them.", "The heat capacity and the diffusivity too are the vibrations' alone.", "The supercells' electrons are smeared by 0.2 eV, which weakens any anomaly that comes from the Fermi surface.", "Wavevectors q are in the reciprocal axes of the conventional cell.", "The remaining notes are on the crystal's structure and ground state.", "r²SCAN+U can choose the wrong magnetic order, or give one to a crystal that really has none."], "caution": "Some of these results are doubtful; see the notes after them.", "structure": {"cell": {"a": 5.736, "c": 27.969}, "sites": [["Ba", "6c", 0, 0, 0.2138], ["Ba", "6c", 0, 0, 0.3713], ["Mn", "3a", 0, 0, 0], ["Mn", "6c", 0, 0, 0.0903], ["Sc", "3b", 0, 0, 0.5], ["O", "18h", 0.1467, 0.8533, 0.9568], ["O", "18h", 0.1592, 0.8408, 0.1246]], "relaxed_in": "r²SCAN+U (U = 1.7 eV on Mn)", "starting_structure": "a guess, made by putting other elements into another crystal's structure, and relaxing or resizing it with learned potentials"}, "values": {"conductivity_W_per_m_K": 4.1, "conductivity_by_axis_W_per_m_K": {"a": 3.9, "b": 3.9, "c": 4.6}, "isotopically_pure_conductivity_W_per_m_K": 4.1, "conductivity_in_100_nm_grains_W_per_m_K": 2.9, "conductivity_by_axis_within_one_100_nm_grain_W_per_m_K": {"a": 2.7, "b": 2.7, "c": 3.3}, "frequency_below_which_heat_is_carried_in_100_nm_grains_cm-1": {"50%": 64, "90%": 242}, "percent_of_heat_by_the_lowest_three_branches_in_100_nm_grains": 57, "lattice_thermal_diffusivity_mm2_per_s": 1.6, "isochoric_heat_capacity_MJ_per_m3_K": 2.51, "heat_carriers": {"median_free_path_nm": 36, "median_speed_km_per_s": 2.8, "median_lifetime_ps": 13, "percent_of_heat_capacity_that_carries_half_the_heat": 0.64}, "frequency_below_which_heat_is_carried_cm-1": {"50%": 57, "90%": 203}, "percent_of_heat_by_frequency_cm-1": {"0 to 50": 33, "50 to 100": 44, "100 to 150": 5, "150 to 200": 8, "200 to 250": 4, "250 to 300": 2, "over 300": 5}, "percent_of_heat_by_branch": {"1": 23, "2": 21, "3": 25, "4": 2, "5": 2, "6": 2, "7 to 60": 24}, "modes_that_carry_the_most_heat": [{"branch": 3, "at": "q = (1/7, 0, 0)", "equivalent_wavevectors": 6, "frequency_cm-1": 54, "speed_km_per_s": 4.8, "lifetime_ps": 23, "percent_of_heat": 6.5}, {"branch": 3, "at": "q = (1/7, 0, 1/3)", "equivalent_wavevectors": 6, "frequency_cm-1": 57, "speed_km_per_s": 4.7, "lifetime_ps": 20, "percent_of_heat": 4.6}, {"branch": 3, "at": "q = (0, 0, 1/3)", "equivalent_wavevectors": 2, "frequency_cm-1": 26, "speed_km_per_s": 6.3, "lifetime_ps": 88, "percent_of_heat": 4.6}, {"branch": 3, "at": "q = (0, 1/7, 1/3)", "equivalent_wavevectors": 6, "frequency_cm-1": 57, "speed_km_per_s": 4.7, "lifetime_ps": 17, "percent_of_heat": 3.8}, {"branch": 1, "at": "q = (0, 1/7, 1/3)", "equivalent_wavevectors": 6, "frequency_cm-1": 32, "speed_km_per_s": 3.6, "lifetime_ps": 26, "percent_of_heat": 3.6}, {"branch": 1, "at": "q = (1/7, 0, 1/3)", "equivalent_wavevectors": 6, "frequency_cm-1": 32, "speed_km_per_s": 3.7, "lifetime_ps": 23, "percent_of_heat": 3.2}, {"branch": 2, "at": "q = (1/7, 0, 0)", "equivalent_wavevectors": 6, "frequency_cm-1": 32, "speed_km_per_s": 3.2, "lifetime_ps": 23, "percent_of_heat": 2.9}, {"branch": 2, "at": "q = (0, 1/7, 1/3)", "equivalent_wavevectors": 6, "frequency_cm-1": 34, "speed_km_per_s": 3.2, "lifetime_ps": 23, "percent_of_heat": 2.4}], "heat_capacity_weighted_anharmonic_linewidth_percent_of_frequency": 1.7, "cubic_forces_at_classical_thermal_displacements_percent_of_harmonic": 17, "four_phonon_percent_of_heat_carrying_phonons_scattering": 5, "tunnelling_percent_of_conductivity": 7}, "ground_state": {"method": "r²SCAN+U", "program": "dft", "energy_above_hull_meV_per_atom": 0, "magnetic_order": "antiferromagnetic", "kind_of_order_is_decided_in_this_method": false}, "notes_on_the_results": {"notes": ["The forces are those of the antiferromagnetic state that was calculated, at 0 K. Its spins or orbitals then have less symmetry than the crystal, so the fit averages the force constants over their domains, and misses the harmonic forces by 3.6%. Heat that the spins carry is left out, and so is their scattering of phonons. That scattering would lower the lattice's part, above all where the spins are disordered.", "In r²SCAN+U the crystal has no gap, or one of under 0.1 eV. Heat that electrons carry, which is most of a good metal's, is left out, and so is their scattering of phonons. In our test, InAs, InSb and black phosphorus, whose calculated gaps are under 0.1 eV, came within 13% of their measured conductivities. Cu, TiC and θ-TaN came within 15% of the lattice's part in published calculations that have that scattering, but W was 4 times as high. Al was about 2 to 3.5 times as high as published even without it. TiN, HfN, TaC and NbC, which were checked for their high values, were 4 to 9 times as high as published lattice parts.", "The conductivity would be 5% higher without four-phonon scattering, and unchanged in the relaxation-time approximation.", "Our own correction for the longest sound waves, which phono3py's mesh samples poorly, gives 12% of the conductivity.", "The grains' walls are taken to scatter every phonon. The conductivity in grains includes 0.30 W/(m K) of tunnelling, which was calculated again with the walls' scattering added to the modes' widths. The values by axis within one grain include tunnelling.", "Tunnelling isn't calculated again for the mean values without four-phonon scattering and with one isotope of each element, but is held at 0.30 W/(m K).", "By the fitted force constants, the lowest optical mode at Γ is 89 cm⁻¹, moving the atoms mostly perpendicular to c, with 73% of its kinetic energy on Ba (44% on Ba1 and 29% on Ba2) and 19% on O (16% on O2); and the lowest mode of the waves that double the cell, at q = (0, 0, 3/2), is 46 cm⁻¹, moving the atoms mostly perpendicular to c, with 55% of its kinetic energy on Ba (49% on Ba1), 23% on O (18% on O2) and 14% on Mn (14% on Mn2). A mode can be low because its atoms are heavy, so these shares needn't show which atom is held most loosely.", "A separate calculation of its harmonic spectrum, by frozen waves, found no imaginary mode at its own wavevectors.", "The remaining notes are on the crystal's structure and ground state.", "The magnetic order is undecided, since the lowest states are too close to rank with confidence.", "In its magnetic order, a distortion strains the crystal by up to 0.7% and shifts atoms by up to 0.02 Å, which is averaged out in the structure that is given.", "The ground state's Fermi level lies less than 0.1 eV below a gap of about 2.6 eV, with 2 holes between them for every 40 atoms. A functional without exact exchange, or a high symmetry, can spread out a carrier that the real crystal traps.", "The crystal comes out as a metal with its U, which suits insulators: a U favours moments, and an order of charges or orbitals that would open a gap can be missed."]}, "run_times": {"this_property": ["Drawing of randomly displaced supercells: 2 s on 4 vCPUs (AMD EPYC).", "r²SCAN+U single point, 39 runs (spin-polarised): from 3.5 min (120 atoms, 18 k-points) to 40 min (200 atoms, 12 k-points) on 16 vCPUs (AMD EPYC), summing to 8.8 h.", "r²SCAN+U single point (200 atoms, 12 k-points, spin-polarised): 27 min on 32 vCPUs (AMD EPYC).", "phono3py and FourPhonon, phonon Boltzmann transport with three-phonon scattering and randomly sampled four-phonon processes, after a fit of force constants to given forces (20 atoms, 441 three-phonon q-points): 6.6 min on 16 vCPUs (AMD EPYC).", "Together these used 156 vCPU-hours."]}}